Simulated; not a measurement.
{"formula": "Mg14CoFeO16", "space_group": "P4/mmm", "property": "infrared spectrum", "method": {"name": "r²SCAN+U (U = 2.3 eV on Co and 2.5 eV on Fe), from the harmonic vibrations at Γ and the Born charges, with those charges from Berry phases, and with the electronic permittivity in HSE06", "program": "dft", "known_error": "In our tests of r²SCAN on 200 measured infrared and Raman lines of 41 crystals, half of the frequencies were within 1.6% and nine in ten within 7%, soft ones worst, but no intensity was compared with a measurement; none of those tests was on a magnet."}, "notes": ["In our tests HSE06's electronic permittivity was 5% below the measured one in MnO, and 7 to 25% below PBEsol+U's in four oxides.", "Only a few kinds of bond are examined in naming a mode's motion, so it may also stretch others.", "The magnetic order has less symmetry than the atoms, and the modes are averaged over its domains, so any splitting that it causes is left out.", "The lines are at their harmonic, transverse frequencies. Stability away from Γ wasn't calculated. Intensities are areas, averaged over directions and for a mole of the formula as it's written. A relative one has the largest as 100, and is null where symmetry forbids the line. Brackets give the direction of the field that is absorbed. Only the main shares of the kinetic energy are given.", "The remaining notes are on the crystal's structure and ground state.", "In our tests on oxides, the gap in r²SCAN with a U missed measured ones by 0.5 eV on average, and was about as often too wide as too narrow.", "r²SCAN+U can choose the wrong magnetic order, or give one to a crystal that really has none."], "caution": "The crystal's structure or ground state is in some doubt; see the notes after the results.", "values": {"infrared_active_lines": 30, "strongest_line_cm-1": 390, "its_intensity_km_per_mol": 9832, "total_intensity_km_per_mol": 19216, "highest_polar_longitudinal_frequency_cm-1": 704, "lines": [{"frequency_cm-1": 162, "symmetry": "A2u (∥ c)", "relative_intensity": 0, "raman_active": false, "kinetic_energy": "Fe 52%, Co 27%"}, {"frequency_cm-1": 181, "symmetry": "Eu (⊥ c)", "relative_intensity": 0, "raman_active": false, "kinetic_energy": "Co 36%, Fe 26%, Mg 22%"}, {"frequency_cm-1": 198, "symmetry": "B2g", "relative_intensity": null, "raman_active": true, "kinetic_energy": "Mg 70%, O 30%"}, {"frequency_cm-1": 208, "symmetry": "A2u (∥ c)", "relative_intensity": 0, "raman_active": false, "kinetic_energy": "Co 46%, Fe 29%"}, {"frequency_cm-1": 210, "symmetry": "Eg", "relative_intensity": null, "raman_active": true, "kinetic_energy": "Mg 69%, O 31%"}, {"frequency_cm-1": 216, "symmetry": "B2u", "relative_intensity": null, "raman_active": false, "kinetic_energy": "Mg 72%, O 28%"}, {"frequency_cm-1": 217, "symmetry": "Eu (⊥ c)", "relative_intensity": 0, "raman_active": false, "kinetic_energy": "Fe 34%, Co 33%, Mg 25%"}, {"frequency_cm-1": 220, "symmetry": "A2g", "relative_intensity": null, "raman_active": false, "kinetic_energy": "Mg 73%, O 27%"}, {"frequency_cm-1": 258, "symmetry": "A2g", "relative_intensity": null, "raman_active": false, "kinetic_energy": "Mg 91%"}, {"frequency_cm-1": 261, "symmetry": "B1g", "relative_intensity": null, "raman_active": true, "kinetic_energy": "Mg 95%"}, {"frequency_cm-1": 273, "symmetry": "Eu (⊥ c)", "relative_intensity": 0, "raman_active": false, "kinetic_energy": "Mg 84%, O 16%"}, {"frequency_cm-1": 281, "symmetry": "Eu (⊥ c)", "relative_intensity": 0, "raman_active": false, "kinetic_energy": "Mg 48%, Fe 20%, O 19%"}, {"frequency_cm-1": 287, "symmetry": "B2u", "relative_intensity": null, "raman_active": false, "kinetic_energy": "Mg 82%, O 18%"}, {"frequency_cm-1": 287, "symmetry": "Eu (⊥ c)", "relative_intensity": 0, "raman_active": false, "kinetic_energy": "Mg 84%, O 16%"}, {"frequency_cm-1": 305, "symmetry": "Eg", "relative_intensity": null, "raman_active": true, "kinetic_energy": "Mg 83%, O 17%"}, {"frequency_cm-1": 306, "symmetry": "A2u (∥ c)", "relative_intensity": 0, "raman_active": false, "kinetic_energy": "Mg 85%"}, {"frequency_cm-1": 316, "symmetry": "A2u (∥ c)", "relative_intensity": 0, "raman_active": false, "kinetic_energy": "Mg 67%, O 16%"}, {"frequency_cm-1": 318, "symmetry": "B1g", "relative_intensity": null, "raman_active": true, "kinetic_energy": "Mg 71%, O 29%"}, {"frequency_cm-1": 321, "symmetry": "A1g", "relative_intensity": null, "raman_active": true, "kinetic_energy": "Mg 72%, O 28%"}, {"frequency_cm-1": 326, "symmetry": "B1u", "relative_intensity": null, "raman_active": false, "kinetic_energy": "Mg 90%"}, {"frequency_cm-1": 326, "symmetry": "Eu (⊥ c)", "relative_intensity": 0, "raman_active": false, "kinetic_energy": "Mg 79%, O 20%"}, {"frequency_cm-1": 329, "symmetry": "A1g", "relative_intensity": null, "raman_active": true, "kinetic_energy": "Mg 100%"}, {"frequency_cm-1": 341, "symmetry": "B1g", "relative_intensity": null, "raman_active": true, "kinetic_energy": "Mg 96%"}, {"frequency_cm-1": 355, "symmetry": "Eu (⊥ c)", "relative_intensity": 9, "raman_active": false, "kinetic_energy": "O 78%, Mg 19%", "motion": "stretches Mg–O"}, {"frequency_cm-1": 361, "symmetry": "A2g", "relative_intensity": null, "raman_active": false, "kinetic_energy": "O 91%", "motion": "stretches Mg–O"}, {"frequency_cm-1": 366, "symmetry": "B2g", "relative_intensity": null, "raman_active": true, "kinetic_energy": "Mg 98%"}, {"frequency_cm-1": 367, "symmetry": "Eu (⊥ c)", "relative_intensity": 0, "raman_active": false, "kinetic_energy": "Mg 89%"}, {"frequency_cm-1": 371, "symmetry": "Eg", "relative_intensity": null, "raman_active": true, "kinetic_energy": "Mg 97%"}, {"frequency_cm-1": 373, "symmetry": "B1g", "relative_intensity": null, "raman_active": true, "kinetic_energy": "O 91%"}, {"frequency_cm-1": 375, "symmetry": "A2g", "relative_intensity": null, "raman_active": false, "kinetic_energy": "Mg 99%"}, {"frequency_cm-1": 377, "symmetry": "Eu (⊥ c)", "relative_intensity": 11, "raman_active": false, "kinetic_energy": "Mg 61%, O 33%"}, {"frequency_cm-1": 377, "symmetry": "B2u", "relative_intensity": null, "raman_active": false, "kinetic_energy": "Mg 98%"}, {"frequency_cm-1": 390, "symmetry": "Eu (⊥ c)", "relative_intensity": 100, "raman_active": false, "kinetic_energy": "O 54%, Mg 46%", "motion": "stretches Mg–O"}, {"frequency_cm-1": 395, "symmetry": "A2u (∥ c)", "relative_intensity": 59, "raman_active": false, "kinetic_energy": "O 58%, Mg 41%", "motion": "stretches Mg–O"}, {"frequency_cm-1": 396, "symmetry": "B2g", "relative_intensity": null, "raman_active": true, "kinetic_energy": "O 63%, Mg 37%", "motion": "stretches Mg–O"}, {"frequency_cm-1": 404, "symmetry": "B2g", "relative_intensity": null, "raman_active": true, "kinetic_energy": "Mg 62%, O 38%", "motion": "stretches Mg–O"}, {"frequency_cm-1": 409, "symmetry": "A2g", "relative_intensity": null, "raman_active": false, "kinetic_energy": "O 73%, Mg 27%", "motion": "stretches Mg–O"}, {"frequency_cm-1": 412, "symmetry": "A1g", "relative_intensity": null, "raman_active": true, "kinetic_energy": "Mg 78%, O 22%"}, {"frequency_cm-1": 413, "symmetry": "Eu (⊥ c)", "relative_intensity": 0, "raman_active": false, "kinetic_energy": "O 68%, Mg 31%", "motion": "stretches Mg–O"}, {"frequency_cm-1": 416, "symmetry": "A2u (∥ c)", "relative_intensity": 4, "raman_active": false, "kinetic_energy": "Mg 91%"}, {"frequency_cm-1": 419, "symmetry": "Eg", "relative_intensity": null, "raman_active": true, "kinetic_energy": "O 68%, Mg 32%", "motion": "stretches Mg–O"}, {"frequency_cm-1": 419, "symmetry": "Eu (⊥ c)", "relative_intensity": 0, "raman_active": false, "kinetic_energy": "Mg 71%, O 29%", "motion": "stretches Mg–O"}, {"frequency_cm-1": 420, "symmetry": "B2u", "relative_intensity": null, "raman_active": false, "kinetic_energy": "O 72%, Mg 28%", "motion": "stretches Mg–O"}, {"frequency_cm-1": 421, "symmetry": "A2u (∥ c)", "relative_intensity": 1, "raman_active": false, "kinetic_energy": "O 72%, Mg 26%", "motion": "stretches Mg–O"}, {"frequency_cm-1": 428, "symmetry": "Eu (⊥ c)", "relative_intensity": 0, "raman_active": false, "kinetic_energy": "O 87%", "motion": "stretches Mg–O"}, {"frequency_cm-1": 443, "symmetry": "Eu (⊥ c)", "relative_intensity": 0, "raman_active": false, "kinetic_energy": "O 89%", "motion": "stretches Mg–O"}, {"frequency_cm-1": 445, "symmetry": "B2u", "relative_intensity": null, "raman_active": false, "kinetic_energy": "O 82%, Mg 18%", "motion": "stretches Mg–O"}, {"frequency_cm-1": 450, "symmetry": "Eg", "relative_intensity": null, "raman_active": true, "kinetic_energy": "O 84%, Mg 16%", "motion": "stretches Mg–O"}, {"frequency_cm-1": 450, "symmetry": "B1g", "relative_intensity": null, "raman_active": true, "kinetic_energy": "O 99%"}, {"frequency_cm-1": 451, "symmetry": "Eu (⊥ c)", "relative_intensity": 4, "raman_active": false, "kinetic_energy": "O 84%", "motion": "stretches Mg–O"}, {"frequency_cm-1": 451, "symmetry": "A2u (∥ c)", "relative_intensity": 0, "raman_active": false, "kinetic_energy": "O 87%"}, {"frequency_cm-1": 451, "symmetry": "A1g", "relative_intensity": null, "raman_active": true, "kinetic_energy": "O 98%"}, {"frequency_cm-1": 462, "symmetry": "A2u (∥ c)", "relative_intensity": 0, "raman_active": false, "kinetic_energy": "O 91%", "motion": "stretches Mg–O"}, {"frequency_cm-1": 464, "symmetry": "B1u", "relative_intensity": null, "raman_active": false, "kinetic_energy": "O 90%", "motion": "stretches Mg–O"}, {"frequency_cm-1": 482, "symmetry": "B2g", "relative_intensity": null, "raman_active": true, "kinetic_energy": "O 99%", "motion": "stretches Mg–O"}, {"frequency_cm-1": 490, "symmetry": "A2u (∥ c)", "relative_intensity": 0, "raman_active": false, "kinetic_energy": "O 97%"}, {"frequency_cm-1": 496, "symmetry": "Eg", "relative_intensity": null, "raman_active": true, "kinetic_energy": "O 97%", "motion": "stretches Mg–O"}, {"frequency_cm-1": 497, "symmetry": "A2g", "relative_intensity": null, "raman_active": false, "kinetic_energy": "O 100%", "motion": "stretches Mg–O"}, {"frequency_cm-1": 498, "symmetry": "Eu (⊥ c)", "relative_intensity": 0, "raman_active": false, "kinetic_energy": "O 92%", "motion": "stretches Mg–O"}, {"frequency_cm-1": 505, "symmetry": "B2u", "relative_intensity": null, "raman_active": false, "kinetic_energy": "O 99%", "motion": "stretches Mg–O"}, {"frequency_cm-1": 536, "symmetry": "Eu (⊥ c)", "relative_intensity": 2, "raman_active": false, "kinetic_energy": "O 96%"}, {"frequency_cm-1": 548, "symmetry": "A2u (∥ c)", "relative_intensity": 0, "raman_active": false, "kinetic_energy": "O 100%"}, {"frequency_cm-1": 575, "symmetry": "B2g", "relative_intensity": null, "raman_active": true, "kinetic_energy": "O 68%, Mg 32%"}, {"frequency_cm-1": 576, "symmetry": "Eu (⊥ c)", "relative_intensity": 0, "raman_active": false, "kinetic_energy": "O 81%, Mg 18%"}, {"frequency_cm-1": 597, "symmetry": "Eu (⊥ c)", "relative_intensity": 0, "raman_active": false, "kinetic_energy": "O 73%, Mg 25%"}, {"frequency_cm-1": 603, "symmetry": "A1g", "relative_intensity": null, "raman_active": true, "kinetic_energy": "O 79%, Mg 21%"}, {"frequency_cm-1": 626, "symmetry": "A1g", "relative_intensity": null, "raman_active": true, "kinetic_energy": "O 73%, Mg 27%"}, {"frequency_cm-1": 630, "symmetry": "B1g", "relative_intensity": null, "raman_active": true, "kinetic_energy": "O 72%, Mg 28%"}]}, "structure": {"cell": {"a": 8.451, "c": 4.203}, "sites": [["Mg", "2e", 0, 0.5, 0.5], ["Mg", "4k", 0.25, 0.25, 0.5], ["Mg", "4l", 0.2495, 0, 0], ["Mg", "4n", 0.2473, 0.5, 0], ["Co", "1b", 0, 0, 0.5], ["Fe", "1d", 0.5, 0.5, 0.5], ["O", "1a", 0, 0, 0], ["O", "1c", 0.5, 0.5, 0], ["O", "2f", 0, 0.5, 0], ["O", "4j", 0.2502, 0.2502, 0], ["O", "4m", 0.2523, 0, 0.5], ["O", "4o", 0.2441, 0.5, 0.5]], "relaxed_in": "r²SCAN+U (U = 2.3 eV on Co and 2.5 eV on Fe)", "starting_structure": "a calculated one from the Materials Project"}, "ground_state": {"method": "r²SCAN+U", "program": "dft", "energy_above_hull_meV_per_atom": 11, "magnetic_order": "antiferromagnetic"}, "notes_on_the_results": {"notes": ["By symmetry, the optical modes are 6A1g + 6B1g + 6B2g + 6Eg, seen in Raman spectra alone; 11A2u + 19Eu, seen in infrared spectra alone; and 6A2g + 2B1u + 6B2u, seen in neither.", "The Born charges, as means over directions and each element's atoms, are 2.01 for Mg, 2.01 for Co, 2.11 for Fe and −2.01 for O. A line's dipole needn't follow from the mean Born charges, since their principal values run from −2.70 to −1.74 for O.", "The remaining notes are on the crystal's structure and ground state.", "The lowest calculated mixture of competing phases rests on the fitted energy of Co, with which that metal's compounds are usually off by 0.1 eV for each of its atoms, and seldom by over 0.3. Alloys and other metal-rich compounds of Co are left out in r²SCAN+U, and one of them might lower the mixture."]}, "run_times": {"this_property": ["r²SCAN+U finite-difference Γ-point phonons with their ground state (64 atoms, 30 k-points, spin-polarised): 2.5 h on 16 vCPUs (Intel Xeon).", "r²SCAN+U single point with Berry-phase polarisation, 53 runs (64 atoms, 4×4×4 k-mesh, spin-polarised): 3.4 to 12 min each on 16 vCPUs (Intel Xeon), summing to 6.6 h.", "HSE06 single point (64 atoms, 12 k-points, spin-polarised): 3.9 h on 16 vCPUs (Intel Xeon).", "HSE06 DFPT permittivity and Born charges with their ground state (64 atoms, 12 k-points, further k-points of its own for the field's response, spin-polarised): 66 min on 32 vCPUs (Intel Xeon).", "Together these used 242 vCPU-hours."]}}